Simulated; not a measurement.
{"material": "amorphous SiO₂/largely crystalline HfO₂ with an oxide layer of 75% Zr and 25% La", "family": "dipole layers between amorphous silica and largely crystalline hafnia", "design": {"dopant": "La", "codopant": "Zr", "share": 75}, "added_cations_1e14_per_cm2": {"La": 1.81, "Zr": 5.44}, "method": "Learned potentials made this structure. NEP89 quenched the two films, and PET-MAD relaxed them, and then, with every mass set to 25 u, melted the middle of the stack at 5000 K, held it at 3200 K for 4.5 ps, cooled it to 1400 K in 9 ps and then to 100 K, and relaxed it. r²SCAN in our DFT code at 500 eV (PAW, Γ point, dipole correction) then relaxed it for up to 12 steps, towards 0.12 eV/Å. Atoms tagged 0 stayed where the potentials put them, and those tagged 2 moved as one body. The undoped stacks' and crystalline oxides' values were calculated beforehand in our DFT code, with the same PAW files. A threshold shift is the vacuum step of a blank, which is the same stack with a layer of HfO₂, less this stack's.", "check_against_measurements": {"summary": "This method missed its check against measured shifts twice. At first, against the stack with no layer, only three of La, Al, Y, Mg and Sc had the right sign, where four were asked. The blank was brought in after that, and Ti, Ta, Sr and three lanthanides were tried, the last with Y standing in for them in the melt. Differences between layers were then 0.32 V off (root mean square), where 0.25 was allowed and predicting no change gives 0.44. Against the blank, ten of the 11 shifts were too negative, and two of the three measured as positive weren't reproduced. The most negative shift was about twice the largest reported for it, and for the four new elements with negative measured shifts, differences were no better than predicting none. So the check supports a large change's direction, and not its size. Most measured doses are unknown, and two values are inferred from abstracts. The other elements, and the gap, thickness and energy, are unchecked.", "properties": {"threshold shift": {"bar": "missed, with differences between layers 0.32 V off, where 0.25 was allowed and predicting no change gives 0.44, and two of three measured positive shifts not reproduced", "least_change_taken_as_resolved": "0.75 V"}}}, "limits": "There is no silicon channel, gate metal or fixed charge, and the layer was put at the interface by hand. The potentials have no explicit long-range electrostatics. PET-MAD's energies favour large dipoles more than r²SCAN's do, so it probably exaggerates differences between layers. The slab's free faces can set its gap. The melt's height is fixed by an assumed volume for each oxide, which the added thickness mostly repeats.", "zero_of_the_shifts": "The blank only adds HfO₂ to HfO₂, which should shift nothing, yet its vacuum step lies 0.26 ± 0.05 V from that of the stack with no layer, for an unknown cause. So the zero of these shifts is unsure by about that much, and those from the blank were mostly more negative than the measured ones. This layer's mean shift is negative from the blank and positive from the stack with no layer, so the calculation doesn't show which way it moves a threshold.", "cells": 128, "threshold_shift_V": {"mean": -0.254, "standard_error": 0.067}, "added_thickness_angstrom": {"mean": 2.717, "standard_error": 0.022}, "slab_gap_r2SCAN_plus_HSE06_opening_eV": {"mean": 5.075, "standard_error": 0.065}, "energy_per_cation_from_crystalline_oxide_eV": {"mean": 0.102, "standard_error": 0.028}, "single_cells_shifts_V": [-0.52, -0.7, -1.91, -1.46, -0.58, 0.7, 0.6, -1.04, -1.76, -0.7, -2.34, -0.23, 0.48, -1.26, 0.22, -0.37, -1.12, -1.18, 0.74, 0.82, -0.68, -0.22, -0.6, 0.29, -0.54, 0.8, -0.63, 0.55, -0.27, 0.74, 0.74, -1.3, -0.89, -0.19, 1.42, -1.0, -0.67, -1.1, 0.15, 1.03, -0.55, -0.77, -1.59, -0.3, -0.88, 0.01, -1.03, 0.14, 0.25, 0.63, -0.48, 0.24, -0.24, -1.2, 0.75, 0.17, -0.03, -0.58, 1.05, -0.85, 0.1, -0.64, 0.12, -0.39, 0.89, -0.43, -0.35, -0.2, -0.56, 0.52, -1.13, 1.02, 0.96, 0.63, 0.03, -1.0, -0.78, -1.42, -1.62, -0.78, -0.25, 0.23, -0.5, -1.15, -0.14, 0.65, 0.52, 0.28, -1.32, -1.07, -0.06, 1.03, -0.22, -0.46, -0.1, -0.28, -1.17, 0.05, 0.21, -0.25, 1.08, -0.61, 0.85, -0.04, -0.16, 0.37, 0.1, -0.27, -0.29, -0.89, -0.77, 0.2, -0.13, -0.33, 0.12, -0.28, -0.24, -1.34, 0.31, -0.3, -0.33, -0.11, 1.48, 0.25, -0.59, -2.13, 0.13, -0.31], "report": "Means over 128 cells, each ± its standard error. Learned potentials melted, quenched and relaxed them, and r²SCAN relaxed their middles further.\nThreshold shift from the blank: −0.25 ± 0.07 V. Single cells scatter by 0.76 V, with quartiles of −0.72, −0.26 and +0.23 V.\nThat is a dipole of −0.09 ± 0.02 D for each added cation, counted positive where the hafnia's side is positive.\nFrom the stack with no layer, the shift would be +0.01 ± 0.07 V. The check against measurements didn't settle which zero is better. Of its oxygens, 40% also bind Si and 52% Hf. Its depths have a standard deviation of 2.0 Å.\nZr: effective coordination number 5.1, with Zr–O bonds of 2.07 Å. Of its oxygens, 35% also bind Si and 56% Hf. Its depths have a standard deviation of 1.8 Å.\nAgainst the stack with no layer, Si–O–Si bridges change by −2.3 ± 0.2 a cell, and oxygens on just one Si by +4.7 ± 0.4. Against the blank, whose HfO₂ itself opens about two bridges, they change by −0.3 ± 0.2 and +0.6 ± 0.4.\nThickness added to the stack with no layer: +2.72 ± 0.02 Å. The melt was held 2.75 Å taller, by an assumed 37.9 Å³ for each added cation with its oxygen, so this thickness mostly repeats an input.\nGap of the whole slab: 5.07 ± 0.07 eV, against 5.09 in the blank. It is r²SCAN's mean of 3.98 eV, plus the 1.09 eV that HSE06 adds in 4 of the cells.\nIn r²SCAN the highest filled state lies 95% on O, with 32% in the two unmelted outer layers. In r²SCAN the lowest empty state lies 39% on O, 29% on Hf, 23% on Zr, 5% on La, with 35% in the two unmelted outer layers. A state's shares are as our DFT code divides it among the atoms, and another division would give other shares.\nEnergy to take in a cation from La₂O₃ (space group 164, relaxed in r²SCAN in VASP) and ZrO₂ (space group 14, relaxed in r²SCAN in VASP): +0.10 ± 0.03 eV. It includes what the fast quench leaves in the glass.\nr²SCAN's root mean square force on the melted atoms was 0.17 eV/Å before it relaxed them. The largest force left in a cell has a median of 0.10 eV/Å, and is at most 2.06.", "run_times": ["melt and quench of 2 cells with the learned potential PET-MAD, 64 runs (167 atoms): 2,457 to 5,868 s each on 4 vCPUs (AMD EPYC, Intel Xeon).", "r²SCAN relaxation in our DFT code, 128 runs (167 atoms): 83 to 925 s each on 16 vCPUs (AMD EPYC, Intel Xeon).", "HSE06 single point in our DFT code, 4 runs (167 atoms): 431 to 597 s each on 16 vCPUs (AMD EPYC)."]}